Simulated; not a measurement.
{"formula": "Mg(NO3)3", "space_group": "Cc", "property": "magnetic moments under pressure", "method": {"name": "r²SCAN, from cells of slightly less and more volume with the shape and atoms relaxed, at 0 K", "program": "dft", "known_error": "In our tests of r²SCAN on three strongly magnetic metals, the net moment's fall with pressure was within 12% of the measured one in two of them, but three times too small in YFe₂, and in 29 crystals whose d ln m/d ln V was 1 or more, another meta-GGA found no magnetic order in half, and typically differed by a factor of two in the rest."}, "notes": ["The remaining notes are on the crystal's structure and ground state.", "r²SCAN can give a metal moments that are too large, or that the real one lacks, and can choose the wrong order."], "caution": "The crystal's structure or ground state is in some doubt; see the notes after the results.", "values": {"log_moment_slope_with_log_volume": null, "hydrostatic_bulk_modulus_GPa": null}, "structure": {"cell": {"a": 13.819, "b": 6.774, "c": 8.842, "beta": 122.26}, "sites": [["Mg", "4a", 0, 0.2199, 0], ["N", "4a", 0.0671, 0.1684, 0.7185], ["N", "4a", 0.2491, 0.3878, 0.2039], ["N", "4a", 0.432, 0.0399, 0.7252], ["O", "4a", 0.0256, 0.1051, 0.8052], ["O", "4a", 0.0565, 0.0692, 0.5924], ["O", "4a", 0.1179, 0.3276, 0.7572], ["O", "4a", 0.1736, 0.2707, 0.1828], ["O", "4a", 0.2382, 0.5094, 0.582], ["O", "4a", 0.3382, 0.4017, 0.3563], ["O", "4a", 0.3603, 0.0629, 0.1023], ["O", "4a", 0.4681, 0.0029, 0.3857], ["O", "4a", 0.4718, 0.1928, 0.6979]], "relaxed_in": "r²SCAN", "starting_structure": "a calculated one from the Alexandria database"}, "ground_state": {"method": "r²SCAN", "program": "dft", "energy_above_hull_meV_per_atom": 94, "magnetic_order": "ferromagnetic", "kind_of_order_is_decided_in_this_method": false}, "notes_on_the_results": {"notes": ["Under pressure the structure rearranges, with atoms moving by up to 0.12 Å, so the numbers that follow may be far off, and don't count as results. With 2% less and more volume (steps of 0.02 in ln V), and the shape and atoms relaxed, in the same magnetic order, the pressure changes by +0.15 and −0.14 GPa, which is a bulk modulus of 7.3 GPa. Each 1% of volume changes a by 0.25%, b by 0.33% and c by 0.11%, and the angles too. The integral of the spin density's size, which is 0.09 μB per atom, changes by −0.07% when squeezed and by +0.03% when stretched, so d ln m/d ln V is 0.03. The net moment doesn't change.", "The remaining notes are on the crystal's structure and ground state.", "The magnetic order is undecided, since a rougher run with opposed spins, which are slight within the atomic spheres, ended near or below parallel spins and wasn't followed up.", "The ground state's Fermi level lies about 0.1 eV below a gap of about 3.6 eV, with 2 holes between them for every 26 atoms. The crystal's carriers and moments are those of holes in its anions' p bands. A functional without exact exchange spreads such holes too far, and so can a hybrid on the same symmetric structure. A real crystal would probably trap them, on single anions or in bonds between two, and not be a magnetic metal."]}, "run_times": {"this_property": ["r²SCAN relaxation in a fixed cell, 9 runs (26 atoms, 288 k-points, spin-polarised): from 1.7 min (4 steps) to 3.6 min (5 steps) on 16 vCPUs, summing to 24 min."]}}